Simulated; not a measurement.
{"formula": "Rb3CoO3", "space_group": "P6_3/m", "property": "magnetic ordering temperature, exchange couplings and magnons", "method": {"name": "r²SCAN+U (U = 2.3 eV on Co) fit to collinear orders' energies, with a classical Monte Carlo", "program": "The DFT code and UppASD 6.0.2", "known_error": "On oxides and fluorides with a U it was mostly too low, and came within a quarter of the measured ordering temperature for 7 of 9 in our first test but only 1 of 11 in a second, where it gave 0.1 to 2 times the measured one, and it was far too high for a ferromagnetic iodide."}, "notes": ["The couplings are from the energies of collinear orders, with the relaxed crystal held. 10 runs were made, in cells of up to 28 atoms. The k-meshes have 18 to 36 points.", "The Curie–Weiss temperature is much rougher than an ordering temperature, and can have the wrong sign where couplings compete.", "A coupling's neighbours are the number of such pairs that an atom of its first site has, on average.", "With the same couplings, quantum spins S would have mean-field and Curie–Weiss temperatures (S + 1)/S times as large as these classical ones.", "With a U the couplings and magnons may still be too strong. Classical spins order too low, which can hide that in the temperature.", "The remaining notes are on the crystal's structure and ground state.", "In our tests on oxides, the gap in r²SCAN with a U missed measured ones by 0.5 eV on average, and was about as often too wide as too narrow.", "r²SCAN+U can choose the wrong magnetic order, or give one to a crystal that really has none."], "structure": {"cell": {"a": 8.023, "c": 5.77}, "sites": [["Rb", "6h", 0.3675, 0.0973, 0.25], ["Co", "2c", "1/3", "2/3", 0.25], ["O", "6h", 0.1277, 0.6944, 0.25]], "relaxed_in": "r²SCAN+U (U = 2.3 eV on Co)", "starting_structure": "a calculated one, made by putting other elements into a structure from the Materials Project or the Crystallography Open Database and relaxing it with the learned potential PET-OMat"}, "values": {"curie_temperature_K": 6.4, "mean_field_temperature_K": 9.6, "curie_weiss_temperature_K": 9.6, "model_keeps_the_order": true, "magnon_bandwidth_meV": 2.9, "spin_wave_stiffness_meV_Å2": 4.6, "exchange_stiffness_pJ_per_m": 0.05, "mean_spins_with_what_they_induce_μB": {"Co": 4.0}, "chief_couplings": [{"pair": "Co–Co", "distance_Å": 5.46, "neighbours": 6, "J_meV": 0.48}, {"pair": "Co–Co", "distance_Å": 5.77, "neighbours": 2, "J_meV": -0.29}, {"pair": "Co–Co", "distance_Å": 8.02, "neighbours": 6, "J_meV": 0.03}]}, "ground_state": {"method": "r²SCAN+U", "program": "dft", "energy_above_hull_meV_per_atom": 0, "magnetic_order": "ferromagnetic"}, "notes_on_the_results": {"notes": ["They are fitted to E = −Σ J e·e over pairs of unit vectors, so a positive J favours parallel spins. There are 3 couplings, out to 8.0 Å, which take in those of longer bonds. The fit misses the energies by 0.00 meV per spin, where those energies span 2.9 meV per spin.", "All of one atom's couplings add up to: Co +2.49 meV.", "In the model this order is stable against every small turn, so no spiral, canting or other order lies lower.", "The magnons are from linear spin-wave theory without anisotropy. Their stiffness is the geometric mean of three principal values that run from 1.2 to 9.2 meV Å²."]}, "run_times": {"this_property": ["r²SCAN+U single point, 6 runs (28 atoms, 18 k-points, spin-polarised): 9 to 19 s each on 16 vCPUs (Intel Xeon), summing to 85 s.", "r²SCAN+U single point, 4 runs (spin-polarised): from 15 s (14 atoms, 36 k-points) to 57 s (28 atoms, 18 k-points) on 4 vCPUs (Intel Xeon), summing to 2.5 min.", "UppASD, classical Heisenberg Monte Carlo temperature scan with the model's ground state and spin waves (2 spins and 14 couplings per cell, supercells of some thousands of spins): 28 s on 16 vCPUs (AMD EPYC).", "Together these used 40 vCPU-minutes."]}}